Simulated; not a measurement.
{"formula": "YZn6Ga6", "space_group": "Immm", "property": "relaxed structure and formation energy", "method": {"name": "r²SCAN", "program": "dft", "known_error": "On alloys and other crystals with few anions or none in our tests, it missed measured formation enthalpies by 0.05 eV per atom and volumes by 1.5% on average. Its competing phases and elements may have used any of our builds. Put on one zero, their energies agreed within 0.13 meV per atom in nine of ten, but about one magnetic run in fifty ended in another state."}, "notes": ["A learned potential took the relaxation's first steps, and DFT finished it. No distortion of lower symmetry was looked for, except any that an order of spins or orbitals brings, so the crystal may be unstable against one.", "The hull is built from a list of measured and predicted phases of these elements, in the same method. Most of those were relaxed by a learned potential and then loosely by DFT, which in a few left the potential's cell as it was.", "In our tests the cohesive energies of 22 transition metals missed by 0.4 eV per atom on average, and a compound carries its elements' errors in proportion.", "The states at the Fermi level are averaged over about 0.1 eV.", "A label such as Zn1 counts that element's sites, in the structure's order.", "The formation energy is relative to hcp Y (ferromagnetic in r²SCAN, unlike the real metal; the moments lower that metal by about 40 meV per Y atom), hcp Zn and α-Ga.", "Our list of phases has no other structure of this formula, so none was compared."], "values": {"formation_energy_eV_per_atom": -0.116, "energy_above_hull_meV_per_atom": 91, "cohesive_energy_eV_per_atom": 2.42, "band_gap_eV": 0.0, "states_at_fermi_level_per_eV_per_atom": 0.26, "unenhanced_sommerfeld_coefficient_mJ_per_K2_per_mol_of_atoms": 0.62, "density_g_per_cm3": 6.91, "volume_Å3_per_atom": 16.64, "magnetic_order": "none", "dimensions_of_bonding": 3, "is_polar": false, "nearest_neighbours_Å": {"Ga–Ga": 2.54, "Zn–Ga": 2.6, "Zn–Zn": 2.63, "Y–Ga": 3.07}, "neighbours": {"Y": "8 Ga (2 at 3.07, 2 at 3.09 and 4 at 3.24 Å) and 12 Zn (8 at 3.41 and 4 at 3.47 Å)", "Zn1": "6 Ga (2 at 2.60, 2 at 2.66 and 2 at 2.99 Å), 4 Zn at 2.63 Å and 2 Y at 3.47 Å [distorted icosahedron]", "Zn2": "4 Zn (2 at 2.63 and 2 at 2.81 Å), 6 Ga (2 at 2.65, 2 at 2.73 and 2 at 2.78 Å) and 2 Y at 3.41 Å [icosahedron]", "Ga1": "3 Ga (1 at 2.54 and 2 at 3.11 Å), 6 Zn (4 at 2.78 and 2 at 2.99 Å) and 1 Y at 3.07 Å", "Ga2": "6 Zn (2 at 2.66 and 4 at 2.73 Å), 3 Ga (1 at 2.69 and 2 at 3.18 Å) and 1 Y at 3.09 Å", "Ga3": "6 Zn (2 at 2.60 and 4 at 2.65 Å), 5 Ga (2 at 3.11, 2 at 3.18 and 1 at 3.22 Å) and 2 Y at 3.24 Å"}, "lowest_mixture_of_other_formulas": [{"formula": "YZn11", "space_group": "I4_1/amd", "share_of_atoms": 0.41, "formation_energy_eV_per_atom": -0.232, "structure_is_by_analogy": true}, {"formula": "Ga", "share_of_atoms": 0.376}, {"formula": "YZn2Ga2", "space_group": "I4/mmm", "share_of_atoms": 0.214, "formation_energy_eV_per_atom": -0.524, "structure_is_by_analogy": true}], "energy_above_that_mixture_meV_per_atom": 91}, "structure": {"cell": {"a": 5.615, "b": 8.673, "c": 8.883}, "sites": [["Y", "2a", 0, 0, 0], ["Zn", "4h", 0, 0.2643, 0.5], ["Zn", "8k", 0.25, 0.25, 0.25], ["Ga", "4g", 0, 0.3534, 0], ["Ga", "4i", 0, 0, 0.3484], ["Ga", "4j", 0.5, 0, 0.1811]], "relaxed_in": "r²SCAN", "before_relaxation": {"source": "a calculated one from the Alexandria database", "space_group": "Immm", "cell": {"a": 5.603, "b": 8.89, "c": 9.063}, "sites": [["Y", "2a", 0, 0, 0], ["Zn", "4h", 0, 0.2686, 0.5], ["Zn", "8k", 0.25, 0.25, 0.25], ["Ga", "4g", 0, 0.3527, 0], ["Ga", "4i", 0, 0, 0.3483], ["Ga", "4j", 0.5, 0, 0.1836]]}}, "notes_on_the_results": {"notes": ["No lower state came from starting with parallel spins."]}, "run_times": {"relaxation_and_ground_state": ["The learned potential PET-MAD, first guess at the structure, which DFT may not use (13 atoms): 11 s on 4 vCPUs (AMD EPYC).", "r²SCAN single point, 4 runs (13 atoms): from 14 s (160 k-points, light settings) to 26 s (160 k-points, spin-polarised, light settings) on 4 vCPUs (Intel Xeon), summing to 81 s.", "r²SCAN single point (13 atoms, 500 k-points): 12 s on 16 vCPUs (Intel Xeon).", "r²SCAN relaxation, 2 runs (13 atoms): 23 s (180 k-points, 7 steps) and 43 s (500 k-points, 8 steps) on 16 vCPUs (Intel Xeon).", "r²SCAN single point with band energies (13 atoms, 256 k-points, bands at 195 k-points): 13 s on 16 vCPUs (Intel Xeon).", "Together these used 30 vCPU-minutes."]}}